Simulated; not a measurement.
{"formula": "YPt2CuAl", "space_group": "I-4m2", "property": "optical response and colour of a metal", "method": {"name": "r²SCAN", "program": "dft", "known_error": "In our tests on 21 metals, its reflectance near 633 nm missed the measured one by 4 percentage points in the median, but by 19 to 28 in copper, TiN and AuAl₂, and in an earlier test by 38 in VN."}, "notes": ["The spectrum is that of independent particles, without local fields or spin–orbit coupling. The free electrons' damping isn't calculated, but taken as 0.1 eV. The transitions between bands are smeared by 0.1 eV, and their lifetimes, which would smooth peaks and dips, are left out.", "A reflectance is a flat surface's at normal incidence, and the colour is that of its mirror reflection in daylight. They and ε are means over polarisations. The film is free-standing and has that mean ε, and the sunlight is AM1.5G. The sphere is far smaller than the wavelength, and a value for a range is a mean over photon energy.", "r²SCAN puts the filled d bands of Cu too high, so any transitions from them begin too low, in a true metal by some tenths of an eV.", "The lowest plasmon is taken as the first energy at which ε₁ rises through zero with an ε₂ under 2, or under 5 if that zero is sharp. The strongest peak of energy loss can lie far higher. Over 8 eV ε₁ often grazes zero, so the plasmon can be many eV wide, and another zero could have counted. Its energy hasn't been tested against measurement."], "values": {"unscreened_plasma_energy_of_free_electrons_eV": 5.2, "least_unscreened_plasma_energy_over_polarisations_eV": 5.02, "polarisation_of_plasmon_and_onset": "none, as they are those of the mean ε", "lowest_plasmon_eV": 13.09, "interband_onset_eV": null, "reflectance_percent": {"450 nm": 47, "550 nm": 50, "633 nm": 61, "650 nm": 62}, "permittivity_at_633_nm": {"ε1": -7.6, "ε2": 13}, "interband_ε2": {"0.5 eV": 69, "0.75 eV": 67, "1 eV": 50, "1.25 eV": 22, "1.5 eV": 15, "2 eV": 12, "3 eV": 11, "5 eV": 6.1}, "plasmonic_quality_−ε1/ε2_at_633_nm": 0.59, "colour_CIELAB": {"L*": 78, "a*": 5, "b*": 5, "C*": 7}, "sunlight_absorbed_by_an_opaque_piece_percent": 35, "daylight_through_a_10_nm_film_percent": 35, "width_of_hyperbolic_range_eV": 0.0, "absorption_of_a_small_sphere_in_water_um2_per_um3": {"400 to 700 nm": 22, "700 to 1350 nm": 4.8}, "mean_interband_ε2_from_800_to_2500_nm": 44}, "structure": {"cell": {"a": 3.798, "c": 12.275}, "sites": [["Y", "2a", 0, 0, 0], ["Pt", "4e", 0, 0, 0.389], ["Cu", "2c", 0, 0.5, 0.25], ["Al", "2d", 0, 0.5, 0.75]], "relaxed_in": "r²SCAN", "starting_structure": "a calculated one from the Alexandria database"}, "ground_state": {"method": "r²SCAN", "program": "dft", "energy_above_hull_meV_per_atom": 86, "magnetic_order": "none"}, "notes_on_the_results": {"notes": ["The free electrons' plasma energy is 5.20 eV (5.3 across c and 5.0 along c). The mean ε₁ first rises through zero at 11.02 eV, but with an ε₂ of 2.1 that is too damped to count as a plasmon. With such a loss a zero counts only if its width is under a fifth of its energy, and this one's width is 4.30 eV. The lowest zero that is sharp, or has little loss, is the plasmon at 13.09 eV.", "The mean ε₂ of the transitions between bands is already over 1 at 0.3 eV, the lowest energy that is looked at, so no onset is given. A clear window, in which it stays under 1 just above the plasmon, is looked for only where the plasmon lies under 5 eV.", "At 633 nm, depending on the polarisation, it reflects 64% across c and 56% along c, a contrast of 8 points.", "The absorption of a small sphere of it in water has no strong, clear peak between 0.5 and 5 eV, but rises to 75 μm² per μm³ by 5 eV. The sphere's plasmon needs ε₁ near −3.5 and a small ε₂.", "From 2.79 eV to 3.20 eV, ε₁ is negative for one polarisation and positive for another, and that is the widest of several such stretches. But to count as hyperbolic it has to be larger in size than ε₂ in both, and no such range is 0.05 eV wide. Within that stretch it comes nearest at 2.96 eV, where ε is −2.5 + 11i across c and 1.0 + 12i along c."]}, "run_times": {"this_property": ["r²SCAN single point with independent-particle optics (5 atoms, 800 k-points, 400-point k-mesh for the optics, 80 bands, k·p interpolation between the k-points): 55 s on 4 vCPUs (Intel Xeon)."]}}